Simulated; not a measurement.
{"step": "CFO* → CO* + F*", "face": "Mo(110)", "about": "Part of a network of reactions for the thermal atomic layer deposition of Mo on itself. The slab was cut from the crystal at rev-vdW-DF2's lattice (a = 3.149 Å), and is 6.7 Å thick, with its lowest 50% of atoms held. In rev-vdW-DF2's tests of this slab with Cl, CO and an adatom, a finer k-mesh than the energies' moved an energy of adsorption by up to 0.03 eV (1.5%), a wider cell (where the site was the same) by 0.02 eV (0.8%), and more held layers by 0.02 eV (0.9%), where the percentages are of those energies' mean size. ", "method": "Plane-wave PAW DFT in our DFT code. rev-vdW-DF2 made the structures and vibrations, from starts that learned potentials proposed, and r²SCAN+rVV10, optB88-vdW and RPBE are single points on those structures. optB88-vdW is close kin to rev-vdW-DF2, so their agreement shows little, and RPBE has no dispersion, so it binds large fragments too weakly. A star marks what is adsorbed. Each fragment is alone in its cell on a clean face, where a film that grows is crowded and rough. Energies are electronic, with no zero-point energy unless they say so. The slab is Mo64, with its lowest 32 atoms held, in a cell of 1.12 nm² by 22.5 Å, with a dipole correction. Its k-mesh is 2×2 shifted for structures and 3×3 for energies, which are extrapolated from a Gaussian smearing of 0.2 eV. Each energy had a search for lower electronic states. rev-vdW-DF2's also tested for a magnet, and the other methods have spin only where it found one. Wavenumbers are with the slab held still, so by the reduced mass the stretch of a bond to one of its atoms is too low, by up to about half where that atom is much the lighter. Reactants and products are each at their lowest found, and apart, from runs that aren't among those timed here. Atoms count as bonded within 1.22 times the sum of their covalent radii plus 0.1 Å, and hollows of different stacking aren't told apart.", "search": "The learned potential PET-MAD began 18 scans and 40 guesses with the bonds half made, and refined the lowest, which it also tried at 24 other places. Another learned potential climbed from 32 copies of the lowest tops. DFT tried 1 of the lowest paths, and a lower one may exist. Moves between sites and conformers are taken to be faster than the step. One calculator jumped between all these structures, which is the likely cause of any warning on its trajectory's energy.", "known_errors": ["Against 15 barriers of small molecules on Ru, Rh, Ir and NiAl, derived from measurements (three are those of functionals that match molecular beams, one of them RPBE), the mean absolute error was 0.41 eV (46% of the mean size) in rev-vdW-DF2, 0.50 (55%) in r²SCAN+rVV10, 0.35 (39%) in optB88-vdW and 0.16 (18%) in RPBE. On average rev-vdW-DF2 put the 7 from the gas 0.56 eV (77%) too low, the 5 splittings on the surface 0.29 eV (31%) too low and the 3 recombinations 0.28 eV (22%) too high. In rev-vdW-DF2, 29 differences between them of over 0.2 eV (0.87 on average) were 58% off, and 86% had the right sign. So rev-vdW-DF2 missed our pass mark (0.2 eV and 25%, with differences under 50% off and 85% right in sign). RPBE met it. Trends between faces are barely tested. No measured case had a halogen, a precursor or a large ligand, or was on Mo or a silicide.", "A random 162 steps were searched again on PET-MAD alone, about three times as hard and from another seed. In rev-vdW-DF2 its top was over 0.1 eV lower (about 14% of a typical barrier) in 24, and that much higher in 11. Only 10 of the lower ones were converged saddles that lead to the products, and those were at most 0.5 eV lower.", "As a test of the program alone, VASP made r²SCAN+rVV10 single points on the same structures for 1099 steps of smaller fragments without spin. Its barriers differed from our DFT code's by a mean 0.004 eV (0.6% of their mean size), and by at most 0.03."], "outcome": "The top is a saddle that was converged on DFT's forces, with a negative curvature along its mode. DFT relaxations from its two sides gave the structures before and after it. Those could stop at 0.05 eV/Å, so either may be a shelf and no true minimum.", "top_above_the_reactants_eV": {"rev-vdW-DF2": 0.18, "r²SCAN+rVV10": 0.23, "optB88-vdW": 0.14, "RPBE": 0.19, "range": "0.09 eV, 49% of their mean size (0.09 eV without RPBE)"}, "reaction_energy_eV": {"rev-vdW-DF2": -1.31, "r²SCAN+rVV10": -1.4, "optB88-vdW": -1.39, "RPBE": -1.35, "range": "0.09 eV, 7% of their mean size (0.09 eV without RPBE)", "signs": "agree"}, "rates": {"about": "By transition-state theory, at kT/h over the highest in free energy of the top and the two sides, with no tunnelling, diffusion or count of equivalent paths. Where two fragments meet, a constant is per site, and is to be multiplied by both coverages. The adsorbate's atoms vibrate harmonically on a rigid slab, with imaginary modes and those under 50 cm⁻¹ raised to that, which understates the entropy of what is loosely bound.", "°C": [200, 300, 400], "forward": {"rev-vdW-DF2_zero_point_change_to_the_top_eV": -0.03, "rev-vdW-DF2_prefactor_over_the_top_at_300_°C_per_s": "4.3e+12", "log10_rate_constant_per_s": {"rev-vdW-DF2": [11.0, 11.3, 11.5], "r²SCAN+rVV10": [10.5, 10.9, 11.2], "optB88-vdW": [11.4, 11.7, 11.9], "RPBE": [10.9, 11.2, 11.5], "range": [0.9, 0.8, 0.7], "range_without_RPBE": [0.9, 0.8, 0.7]}}, "backward": {"rev-vdW-DF2_zero_point_change_to_the_top_eV": 0.0, "rev-vdW-DF2_prefactor_over_the_top_at_300_°C_per_s": "1.0e+12", "log10_rate_constant_per_s": {"rev-vdW-DF2": [-3.8, -1.1, 0.9], "r²SCAN+rVV10": [-5.3, -2.3, -0.2], "optB88-vdW": [-4.3, -1.5, 0.5], "RPBE": [-4.3, -1.5, 0.5], "range": [1.5, 1.2, 1.1], "range_without_RPBE": [1.5, 1.2, 1.1]}}}, "in_rev-vdW-DF2": {"apart": {"CFO*": "O to 3 Mo; C to 3 Mo", "CO*": "C to 2 Mo; O to 1 Mo", "F*": "F to 3 Mo"}, "along_the_path": {"before": {"eV_against_the_top_on_the_structures_mesh": -0.22, "parting_C2–F3_Å": 1.37, "bonded": "O to 2 Mo; C to 3 Mo"}, "top": {"eV_against_the_top_on_the_structures_mesh": 0.0, "parting_C2–F3_Å": 1.61, "bonded": "O to 2 Mo; C to 3 Mo; F to 1 Mo"}, "after": {"eV_against_the_top_on_the_structures_mesh": -1.54, "parting_C2–F3_Å": 4.13, "bonded": "O to 2 Mo; C to 3 Mo; F to 3 Mo"}}, "at_the_top": {"bonds_to_the_slab_Å": {"O1–Mo(s)": [2.22, 2.37], "C2–Mo(s)": [2.06, 2.3, 2.63], "F3–Mo(s)": [2.28]}, "own_bonds_Å": {"O1–C2": 1.29, "C2–F3": 1.61}, "bader_charge_e": -1.25, "bader_charges_e": {"O1": -1.12, "C2": 0.46, "F3": -0.59}, "work_function_eV": {"clean": 4.84, "with_it": 5.07}, "d_band_centre_of_the_bonded_atoms_when_clean_eV": -0.21, "largest_move_of_a_slab_atom_Å": 0.18, "wavenumbers_cm-1": "239i 129 162 255 316 354 404 589 1252", "structure_Å": "O1 0.00 0.00 1.85; C2 -0.20 1.21 1.45; F3 -1.45 1.85 2.25; Mo(s) -1.22 -0.27 0.01; Mo(s) 1.57 -0.32 0.10; Mo(s) -2.17 2.36 0.15; Mo(s) 0.66 2.37 -0.01"}}, "run_times": ["a search for a fragment's poses with the learned potential PET-MAD (67 atoms): 305 s on 16 vCPUs (AMD EPYC).", "a search for a step's saddles with the learned potential PET-MAD (67 atoms): 400 s on 16 vCPUs (AMD EPYC).", "rev-vdW-DF2 search for a saddle and its ends in our DFT code, with the learned potential PET-MAD choosing the steps (67 atoms): 493 s on 16 vCPUs (AMD EPYC).", "rev-vdW-DF2 relaxation of a slab in our DFT code (64 atoms): 29 s on 16 vCPUs (AMD EPYC).", "rev-vdW-DF2 single point on a slab in our DFT code, with a search for lower electronic states, 3 runs (64 to 67 atoms): 19 to 350 s each on 16 vCPUs (AMD EPYC).", "r²SCAN+rVV10 single point on a slab in our DFT code, with a search for lower electronic states, 2 runs (64 to 67 atoms): 123 to 157 s each on 16 vCPUs (AMD EPYC).", "optB88-vdW single point on a slab in our DFT code, with a search for lower electronic states, 2 runs (64 to 67 atoms): 37 to 64 s each on 16 vCPUs (AMD EPYC).", "RPBE single point on a slab in our DFT code, with a search for lower electronic states, 2 runs (64 to 67 atoms): 32 to 33 s each on 16 vCPUs (AMD EPYC).", "searches for saddles and their ends with a learned potential, and not DFT (67 atoms): 6 s on one shared H100.", "rev-vdW-DF2 force constants of an adsorbate by finite differences in our DFT code (67 atoms): 223 s on 16 vCPUs (AMD EPYC)."]}